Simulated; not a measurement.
{"formula": "Na3CeCr2Se6", "space_group": "C2/m", "property": "Bader charges", "method": {"name": "r²SCAN, with Bader's analysis of the density", "program": "our DFT code", "known_error": "In our tests on over 100 crystals, our DFT code's and VASP's mean charges of an element differed by 0.01 e in the median, and by about 0.3 e at most, in perchlorates, where our DFT code's match a calculation with all the electrons."}, "notes": ["A Bader charge is not an oxidation state: in a salt it's usually smaller, and in an alloy it also counts how the atoms share the space.", "Our own script averages the atoms' charges, and gives any maximum of the density on a bond between two like atoms of a non-metal or metalloid to those atoms.", "The remaining notes are on the crystal's structure and ground state.", "r²SCAN leaves the 4f electron of trivalent Ce at the Fermi level, which can make an insulator a metal. A partly filled 4f shell has several states in r²SCAN, and a calculation can end in one that is up to 0.1 eV per atom above the lowest.", "Without a U, r²SCAN can turn an insulating sulfide or selenide with moments into a metal, as r²SCAN did GaV₄S₈ in our tests, though most such metals had no gap in HSE06 either.", "r²SCAN can give a metal moments that are too large, or that the real one lacks, and can choose the wrong order."], "caution": "Some of these results are doubtful; see the notes after them.", "structure": {"cell": {"a": 6.786, "b": 11.791, "c": 7.298, "beta": 108.51}, "sites": [["Na", "2a", 0, 0, 0], ["Na", "4g", 0, 0.3409, 0], ["Ce", "2d", 0, 0.5, 0.5], ["Cr", "4h", 0, 0.1678, 0.5], ["Se", "4i", 0.2037, 0, 0.7152], ["Se", "8j", 0.2423, 0.1848, 0.2856]], "relaxed_in": "r²SCAN", "starting_structure": "a calculated one from the Alexandria database"}, "values": {"mean_charges_e": null}, "ground_state": {"method": "r²SCAN", "program": "our DFT code", "energy_above_hull_meV_per_atom": 54, "magnetic_order": "ferromagnetic", "kind_of_order_is_decided_in_this_method": false}, "notes_on_the_results": {"notes": ["A run for this analysis departs from the ground state's: a moment differs by 1.93 μB. So one of the two isn't converged, or they are in different states. For that reason its figures, which follow, don't count as the crystal's values.", "Bader charges, in e, as each element's mean: Na +0.85, Ce +1.79, Cr +1.29 and Se −1.15.", "The atoms' regions have mean volumes, in Å³, of: Na 9.7, Ce 20.4, Cr 11.4 and Se 34.1.", "The remaining notes are on the crystal's structure and ground state.", "The magnetic order is undecided, since the lowest states are too close to rank with confidence.", "The ground state's Fermi level lies about 0.1 eV above a gap of about 1.1 eV, with 1 electron between them for every 12 atoms."]}, "run_times": {"this_property": ["Our DFT code, r²SCAN single point with Bader charges (12 atoms, 360 k-points, spin-polarised): 4.6 min on 16 vCPUs (Intel Xeon)."]}}